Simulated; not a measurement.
{"film": "amorphous In–Ga–Zn oxide (In:Ga:Zn = 4:2:3)", "defect": "one added H", "method": "Plane-wave PAW DFT in VASP 6.6.1, with the potentials In_d, Ga_d_GW, Zn, O and H, at 450 eV, in a periodic amorphous cell of about 72 metal atoms, made self-consistent at the one k-point (¼, ¼, ¼). Each run begins with a rough one in PBEsol, which in a charged cell gives a BRMIX warning, as it starts from neutral atoms. Every run is a single point at a structure that r²SCAN relaxed in our DFT code, in a cell that a learned potential had quenched. A defect's structure is a minimum from a search about one site. It needn't be the lowest there, nor its charge the stable one. The cell has one defect for about 100 O, and a uniform background cancels any charge. Its O are matched to the perfect film's by the least movement, which also names any vacant site, and a distance from the defect is from the nearest of that site and its H. r²SCAN and LAK are meta-GGAs, and HSE06 is a screened hybrid. A quadrupole coupling, as NMR sees it, is C_Q = eQV_zz/h, where V_zz is the largest principal value in size of the electric field gradient at the nucleus, with the atoms at rest and no spin. η is that tensor's asymmetry, from 0 to 1, and near 1 the sign of C_Q means little. Q is 2.85783 for ²H, −25.58 for ¹⁷O, 772 for ¹¹⁵In, 107 for ⁷¹Ga and 122 for ⁶⁷Zn, in mb (Pyykkö, Mol. Phys. 116, 1328, 2018), the last good to 8%. The cores are frozen, so their polarisation is left out. The atoms described are any H, any hydroxyl's O, the nearest metal to any H on metal and, where electrons are trapped, the nearby metal or pair of metals whose spheres gain most s electrons in r²SCAN. Beside an H, those must also match the metals that hold the electrons in our DFT code. If that leaves no O or no metal, the most changed one is added, which is that within 4 Å whose 1s level the defect moves most, up or down. In, Ga and Zn count as bonded to O within 2.65, 2.35 and 2.5 Å, and to H within 2.45, 2.2 and 2.25, and H to O within 1.3.", "film's_making": "The film is modelled by 6 cubic, periodic and stoichiometric cells of 168 atoms, with no surface and no hydrogen of their own. A learned potential cooled each from a melt, at 10 K/ps from 1,900 to 700 K, at no pressure. 2 more of this film's cells were dropped for beginning to crystallise. r²SCAN relaxed the cells to zero pressure, though a cube keeps a shear stress of about 1 GPa, and aged them: it put a vacancy (neutral, and +2) or a proton at each O, or a hydride beside each metal atom, relaxed, undid that and relaxed again, and kept any form that was over 0.04 eV lower with no O–O or metal–metal bond. A wider search can still find lower ones. A sputtered or ALD film isn't made so, and its structure may differ.", "known_errors": "Against PySCF's r²SCAN with all electrons in 11 small molecules, the gradients at In, Ga and Zn were on average 10 to 12% too small with the usual potentials, and 2 to 4% with semicore ones, which free the next s and p shells. With either they were about 4% too small at O, and 3% too large at H. In four cells of amorphous InGaZnO₄, semicore potentials raised In's by 10%, Ga's by 9% and Zn's by 4%. No value here is corrected for that. In five defects' cells with the usual potentials, a cutoff of 600 eV or four k-points moved an element's in r²SCAN by under 1% on average. No larger cell was tried, and no second code has repeated a film.", "lab_check": "Against seven measured couplings of Zn, Ga and O in crystalline oxides and hydroxides, r²SCAN's median miss was 20%, which misses our bar of 15%, LAK's 20% and HSE06's 18%. r²SCAN's were 20 to 26% too small at three Ga, 43% at the one Zn, and up to 17% too large at three O. With semicore potentials, which we tried afterwards, its median miss was 18%. We found none at In or H, or in a film.", "series": "Quadrupole couplings: added H atoms in amorphous In–Ga–Zn oxide (In:Ga:Zn = 4:2:3)", "cell": {"name": "cell 4, site 166", "atoms_with_no_defect": "In32 Ga16 Zn24 O96", "side_Å": 12.96, "film's_density_g/cm³": 6.04}, "charge": "−1", "hydrogen_is": "H on metal", "atoms_within_4_Å_of_the_defect_or_described_below,_by_their_numbers_in_this_cell,_xyz_in_Å": "H 168: 0.00 0.00 0.00; In 9: -0.74 1.63 0.33; Ga 40: -0.35 -1.95 1.22; O 134: -1.98 -1.09 1.38; Ga 45: 2.48 -0.72 0.66; O 125: 2.37 1.11 0.63; Zn 55: 1.02 -0.64 -2.51; O 94: 1.33 -1.55 1.91; O 123: 2.33 -1.18 -1.10; O 78: 0.03 -2.84 -0.32; O 90: 0.27 2.54 -1.36; O 91: -0.96 1.48 2.39; Zn 62: 2.08 1.77 -1.18; O 166: -0.75 0.07 -2.94; O 79: -2.67 1.50 -0.45; In 16: -2.70 0.74 -2.32; O 74: 1.86 1.06 -3.06; Ga 47: -3.41 -1.76 0.34; Zn 68: -1.11 -3.19 -1.90; In 1: -2.55 0.22 2.95; O 101: 0.51 -2.55 -2.95", "about_this_form": ["This form came from a search for H on metal, which usually isn't the lowest at this charge: in r²SCAN a hydroxyl beside a metal–metal bond is often lower."], "nuclei": [{"nucleus": "²H of atom 168", "is": "an H on metal", "neighbours_(and_how_many_O_each_metal_has)": "In at 1.82 Å (4 O); nearest O at 2.65 and 2.69 Å", "C_Q_MHz": {"r²SCAN": 0.046, "LAK": 0.048, "HSE06": 0.047}, "η": {"r²SCAN": 0.15, "LAK": 0.16, "HSE06": 0.16}}, {"nucleus": "¹⁷O of atom 101", "is": "the most changed O within 4 Å", "neighbours_(and_how_many_O_each_metal_has)": "Zn at 2.02 Å (4 O), Zn at 2.04 Å (5 O), In at 2.09 Å (5 O), In at 2.25 Å (6 O)", "from_the_defect_Å": 3.93, "in_the_perfect_film": "Zn at 1.92 Å (4 O), Zn at 2.12 Å (5 O), In at 2.17 Å (5 O), In at 2.27 Å (5 O)", "moved_from_there_Å": 0.35, "in_the_perfect_film_in_r²SCAN": {"C_Q_MHz": -2.54, "η": 0.99}, "C_Q_MHz": {"r²SCAN": -3.4, "LAK": -3.25, "HSE06": -3.47}, "η": {"r²SCAN": 0.42, "LAK": 0.47, "HSE06": 0.38}}, {"nucleus": "¹¹⁵In of atom 9", "is": "the nearest metal to an H on metal", "neighbours": "O at 2.07, 2.09, 2.16 and 2.39 Å; H at 1.82 Å; nearest metal Zn at 3.03 Å", "from_the_defect_Å": 1.82, "in_the_perfect_film": "O at 2.06, 2.08, 2.12, 2.18 and 2.52 Å; nearest metal Zn at 3.08 Å", "moved_from_there_Å": 0.14, "in_the_perfect_film_in_r²SCAN": {"C_Q_MHz": -211, "η": 0.6}, "C_Q_MHz": {"r²SCAN": 244, "LAK": 241, "HSE06": 255}, "η": {"r²SCAN": 0.22, "LAK": 0.22, "HSE06": 0.21}}], "other_atoms_within_4_Å": {"columns": "the atom (and its neighbours), its distance from the defect in Å, C_Q in MHz in the perfect film in r²SCAN, the same here in r²SCAN, LAK and HSE06, and η here in r²SCAN", "rows": ["Ga 40 (4 O) 2.32 39.8 16.0 16.4 16.8 0.71", "O 134 (InGa2) 2.65 6.50 6.54 6.23 6.74 0.20", "Ga 45 (4 O) 2.67 10.2 -11.6 -11.5 -12.1 0.78", "O 125 (Ga2Zn) 2.69 4.85 5.52 5.12 5.72 0.40", "Zn 55 (4 O, was 5 O) 2.79 -24.1 36.1 37.0 36.6 0.06", "O 94 (InGa2) 2.80 4.38 4.73 4.36 4.96 0.25", "O 123 (InGaZn) 2.83 4.44 5.11 4.73 5.28 0.44", "O 78 (In2GaZn, was InGaZn) 2.85 4.75 -2.83 -2.67 -2.94 0.28", "O 90 (In2Zn2) 2.89 -2.88 2.85 2.71 2.96 0.83", "O 91 (In3) 2.97 5.24 5.39 4.94 5.68 0.09", "Zn 62 (4 O) 2.98 28.6 28.0 28.4 28.1 0.27", "O 166 (In2GaZn) 3.03 1.94 2.22 2.03 2.36 0.05", "O 79 (In3) 3.09 5.25 5.13 4.80 5.37 0.37", "In 16 (5 O) 3.64 347 351 345 369 0.84", "O 74 (InZn3) 3.74 2.26 1.97 1.80 2.06 0.78", "Ga 47 (5 O) 3.86 9.6 10.1 10.1 10.4 0.76", "Zn 68 (5 O, was 4 O) 3.87 35.4 26.9 27.5 26.8 0.08", "In 1 (5 O) 3.91 -128 -130 -127 -136 0.78"]}, "run_times": ["r²SCAN ground state, with core levels and field gradients, in VASP, 2 runs (168 to 169 atoms): 431 to 445 s each on 16 vCPUs (AMD EPYC, Intel Xeon).", "LAK ground state, with core levels and field gradients, in VASP (169 atoms): 501 s on 16 vCPUs (Intel Xeon).", "HSE06 ground state, with core levels and field gradients, in VASP (169 atoms): 2,128 s on 16 vCPUs (Intel Xeon)."]}